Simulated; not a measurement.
{"material": "amorphous Si₃₇B₃₄P₂₉ oxide", "nominal_atomic_percent": {"B": 11.43, "O": 66.39, "P": 9.75, "Si": 12.44}, "how_its_cells_were_made": "The learned potential PET-MAD-S 1.6 cooled 6 melts of about 102 atoms (starting temperature 3800 to 4500 K) at 100 to 120 K/ps, with its pressure corrected to DFT's, to 45% of their starting temperature, and then to 300 K in a few ps. VASP, in r²SCAN+rVV10 without spin, then relaxed each glass's atoms and volume at 0 K. Springs kept the hot anions from pairing. So fast a quench leaves more disorder than a real glass has, and the composition may really crystallise or unmix.", "cell": "Number 4 of 6. One cell's values scatter about the glass's.", "atoms_in_the_cell": {"B": 11, "O": 65, "P": 9, "Si": 13}, "structure": {"method": "A learned potential's quench, last relaxed in r²SCAN+rVV10 by our DFT code.", "cubic_cell_side_angstrom": 11.036, "positions_angstrom": {"B": [[4.3, 4.76, 0.17], [4.38, 0.67, 4.53], [5.83, 6.83, 3.69], [9.96, 3.99, 7.39], [10.86, 6.21, 0.81], [6.21, 4.15, 6.7], [6.73, 8.69, 4.88], [1.12, 10.83, 8.59], [3.25, 3.25, 9.28], [2.01, 4.88, 8.07], [0.31, 8.86, 7.17]], "O": [[4.14, 0.84, 5.87], [3.51, 10.86, 3.8], [10.13, 5.36, 1.63], [10.8, 3.84, 4.02], [1.12, 10.67, 4.37], [7.54, 7.04, 7.29], [6.52, 9.06, 8.51], [2.51, 5.92, 3.31], [8.47, 5.25, 4.01], [2.9, 9.65, 5.89], [4.62, 7.41, 3.61], [6.31, 0.69, 8.19], [3.65, 2.77, 2.08], [6.54, 4.71, 5.5], [10.05, 0.67, 6.31], [5.59, 10.56, 10.4], [10.42, 6.38, 10.56], [5.2, 4.82, 7.4], [1.75, 1.92, 0.54], [1.93, 0.46, 7.48], [1.35, 2.24, 2.97], [1.21, 5.17, 9.18], [8.66, 1.67, 8.35], [1.91, 7.13, 5.46], [3.48, 1.92, 9.6], [6.75, 3.06, 7.21], [8.25, 9.15, 2.11], [8.07, 3.85, 0.79], [6.74, 2.74, 9.83], [2.49, 8.58, 3.7], [1.61, 4.19, 1.5], [9.55, 10.11, 4.03], [9.75, 4.98, 8.31], [2.64, 3.6, 8.12], [6.09, 8.81, 6.11], [6.24, 2.01, 1.27], [5.02, 7.3, 7.72], [10.74, 2.9, 7.62], [10.86, 9.35, 6.01], [7.13, 3.19, 3.51], [10.11, 2.7, 1.94], [4.33, 8.77, 0.71], [1.06, 6.66, 1.21], [0.27, 7.4, 7.26], [1.87, 10.84, 9.83], [7.17, 9.86, 4.39], [10.95, 0.53, 8.8], [6.87, 7.5, 4.26], [3.05, 5.98, 7.94], [7.82, 0.54, 2.85], [9.31, 4.13, 6.18], [5.6, 4.47, 0.44], [1.17, 5.08, 6.77], [10.39, 1.33, 4.05], [6.1, 5.52, 3.27], [3.64, 4.21, 10.16], [5.41, 1.21, 3.87], [10.69, 6.16, 5.14], [10.4, 3.8, 10.57], [4.22, 10.25, 8.05], [4.11, 6.2, 5.61], [5.64, 10.62, 1.85], [3.66, 5.71, 0.94], [0.86, 9.44, 8.22], [3.62, 0.21, 0.65]], "P": [[7.05, 4.55, 4.03], [6.44, 7.98, 7.4], [2.45, 9.91, 4.43], [4.29, 6.05, 7.11], [4.75, 10.16, 0.66], [10.86, 2.48, 3.27], [2.24, 2.78, 1.74], [0.78, 6.44, 6.19], [8.24, 10.1, 3.21]], "Si": [[5.63, 10.42, 8.8], [2.66, 0.92, 10.59], [10.14, 1.39, 7.76], [7.12, 2.05, 8.44], [6.26, 0.98, 2.49], [3.15, 7.04, 4.28], [9.64, 3.95, 0.95], [6.64, 3.25, 0.33], [3.29, 10.93, 6.92], [10.6, 10.75, 5.12], [2.27, 5.71, 1.72], [10.72, 5.09, 9.61], [9.8, 4.83, 4.85]]}}, "density": {"method": "The volume that VASP's r²SCAN+rVV10 gave after the learned potential's quench.", "known_error": "It was 4% from the measured density (root mean square) in 45 oxide glasses and dense films.", "g_per_cm3": 2.23}, "thermal_conductivity": {"method": "Calculated by the harmonic theory of Allen and Feldman, in r²SCAN+rVV10 without spin, by our plane-wave PAW DFT code. That relaxed the cell's atoms again at its volume, to 0.003 eV/Å, and found its force constants by perturbation theory, at 500 eV and Γ. They were interpolated to 4×4×4 wavevectors, with the long-ranged forces of the Born charges. A mode's diffusivity sums its couplings to the others by the heat flux, and we gave that sum's delta function a Gaussian's standard deviation of 1.7 meV, which is four spacings of the lower half of the modes. The modes have Bose–Einstein statistics, and the structure is frozen at every temperature. Anharmonicity, the long free paths of sound waves, any electrons' heat and a film's interfaces are left out.", "known_error": "It usually reads low, and it failed its check on films. For about 55 bulk oxide glasses at room temperature, it gave a median 0.8 of the measured value, and 0.65 to 1.1 for eight in ten. About a quarter of those were measured as diffusivities, which we multiplied by our own heat capacities. For 19 oxide and nitride films the median was 0.8 too, but that range was 0.5 to 1.6, and it predicted the changes between one laboratory's films no better than assuming none. In–Zn and In–Ga–Zn oxides read 0.45 to 0.75, and no oxide of Hf or Zr could be checked. Other temperatures are nearly unchecked, and the cold values can be much lower still, as Si₃N₄'s was at 100 K.", "at_300_k_w_per_m_k": 0.735, "along_x_y_and_z_at_300_k_w_per_m_k": [0.779, 0.63, 0.795], "by_temperature_w_per_m_k": {"100 K": 0.361, "150 K": 0.5, "200 K": 0.601, "250 K": 0.676, "300 K": 0.735, "400 K": 0.818, "500 K": 0.874, "600 K": 0.911}}, "dielectric_response": {"method": "Perturbation theory in r²SCAN+rVV10 by our DFT code, on a shifted 2×2×2 mesh, with the ions' part from the harmonic modes at Γ. One soft mode can dominate that part in a cell.", "known_error": "These weren't themselves checked against measurements. In 356 oxide cells both constants were a median 2% above those of a method in VASP, whose static constant erred by about 25% against measured oxides. That one was 1.6 to 1.8 times too high for five of nine films with much La or Zr, and only 0.4 to 0.6 of the four highest measured constants, those of Nb₂O₅, SrTa₂O₆, LaLuO₃ and a bismuth borate.", "electronic_dielectric_constant": 2.2, "static_dielectric_constant": 4.13, "mean_born_charges_e": {"B": 2.29, "O": -1.54, "P": 3.44, "Si": 3.4}}, "run_times": ["r²SCAN+rVV10 relaxation, perturbation theory with a field and Allen–Feldman sums in our DFT code (98 atoms): 436 s on 16 vCPUs (AMD EPYC)."]}